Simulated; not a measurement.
{"material": "amorphous Ge₂₇Sb₂₅Ga₁₇Te₃₁", "family": "selector and phase-change alloys", "design": {"base": "Sb", "second": "Te", "second_percent": 31, "third": "Ge", "third_percent": 27, "fourth": "Ga", "fourth_percent": 17}, "nominal_atomic_percent": {"Ga": 17.0, "Ge": 27.0, "Sb": 25.0, "Te": 31.0}, "method": "One cell of this glass, which learned potentials quenched from the melt and DFT then relaxed. One cell's values scatter about the glass's. The melts were cooled under a load, which was chosen to bring six trial glasses near their measured densities. So fast a quench leaves more disorder than a real glass has, and the composition may really crystallise or unmix. VASP then calculated the cells in r²SCAN+rVV10 at one k-point, without spin. A cell counts as relaxed if no force is over 0.15 eV/Å. A learned potential proposes how the ions follow a strain or a field, and directions in which it slides are pinned. That can leave one cell's modulus a fifth too high. The moduli are Voigt's averages, an upper bound. Neighbours are counted within 0.4 Å of the sum of their covalent radii but not across four-membered rings, and their means are over the atoms. The mean bond length averages each kind of bond's median. The formation energy is from the elements' crystals and molecules, whose runs had their own cutoff and k-meshes, with no correction. The electrons' responses are plain r²SCAN's. The spectrum is of independent electrons on a finer mesh, with the empty bands raised by HSE06's shift. Tauc's line is fitted where α is 100,000 to 400,000 per cm. The index is at 1550 nm, from that spectrum alone. The index leaves out the defects' absorption, below the Tauc gap or under 0.25 eV in r²SCAN. A nearly gapless cell's index can be a fifth from the others'.", "check_against_measurements": {"summary": "Against measurements on chalcogenide films and glasses, this method's mean error, and its root-mean-square error in a change, were: density 3% low and 4% (32 cases, and 1 with no value); Young's modulus 14% low and 20% (32 cases); index 7% high and 11% (18 cases); dielectric constant κ 4% high and 24% (8 cases, and 2 with no value); Tauc gap 22% low and 29% (27 cases). Over amorphous materials of all sorts, they were 1% high and 2% for 50 bond lengths, and 1% high and 13% for 53 coordination numbers. Between like materials the Tauc gap did no better than predicting no change. There were too few cases to judge dielectric constant κ. No formation energy or thermal conductivity was compared.", "properties": {"density": {"bar": "met", "least_change_taken_as_resolved": "10%"}, "Young's modulus": {"bar": "missed, with an error in a change of 20%, against a bar of 13% and 44% for predicting no change", "least_change_taken_as_resolved": "22%"}, "refractive index": {"bar": "missed, with an error in a change of 11%, against a bar of 3.5% and 22% for predicting no change", "least_change_taken_as_resolved": "13%"}, "mean bond length": {"bar": "missed, with an error in a change of 2.7% among films, against a bar of 2% and 22% for predicting no change", "least_change_taken_as_resolved": "4%"}, "mean coordination number": {"bar": "missed, with an error in a change of 13% (15% among films), against a bar of 10% and 69% for predicting no change", "least_change_taken_as_resolved": "17%"}}, "failed": {"Tauc gap, between like materials": "an error in a change of 29%, against a bar of 9% and 24% for predicting no change"}}, "atoms_in_the_cell": {"Ga": 17, "Ge": 27, "Sb": 25, "Te": 31}, "density_g_per_cm3": 5.6, "youngs_modulus_gpa": 37.357, "mean_coordination": 3.3, "mean_bond_length_angstrom": 2.673, "formation_energy_ev_per_atom": -0.002, "bulk_modulus_gpa": 26.28, "shear_modulus_gpa": 14.788, "failures": [], "structure_from_the_learned_potential": {"cubic_cell_side_angstrom": 14.389, "positions_angstrom": {"Ga": [[11.223, 9.353, 7.032], [10.831, 13.779, 1.09], [5.366, 12.946, 4.123], [4.217, 7.456, 11.018], [7.261, 10.608, 1.197], [11.113, 11.898, 11.585], [2.985, 3.138, 7.255], [2.778, 4.722, 2.905], [1.917, 4.128, 10.908], [13.268, 4.731, 12.897], [5.262, 8.79, 4.637], [3.508, 11.783, 6.913], [9.297, 6.358, 7.435], [14.039, 12.548, 8.327], [8.936, 3.763, 9.977], [3.979, 2.691, 2.283], [0.271, 9.203, 2.354]], "Ge": [[6.543, 0.625, 10.813], [10.848, 9.764, 1.206], [8.633, 14.048, 14.358], [12.408, 8.086, 2.187], [7.268, 2.171, 9.063], [6.74, 0.582, 1.203], [4.297, 3.735, 10.77], [8.625, 0.67, 12.151], [0.097, 5.624, 8.542], [12.693, 6.601, 0.127], [7.695, 11.94, 13.631], [1.05, 13.122, 10.283], [11.777, 2.782, 12.928], [3.004, 10.123, 8.653], [13.3, 13.849, 4.059], [9.06, 10.706, 12.075], [0.147, 11.072, 6.42], [10.454, 14.105, 10.794], [2.03, 11.56, 4.942], [12.152, 11.767, 0.651], [3.126, 6.387, 13.946], [9.409, 8.875, 13.728], [2.574, 0.6, 9.799], [13.156, 11.73, 12.838], [4.841, 13.541, 0.473], [12.89, 5.294, 10.463], [2.984, 13.68, 4.079]], "Sb": [[5.384, 6.424, 6.071], [2.305, 10.928, 11.109], [4.229, 1.328, 11.916], [10.433, 6.606, 12.977], [8.083, 10.965, 9.531], [9.807, 13.148, 8.408], [1.79, 1.175, 5.569], [12.26, 1.582, 0.839], [14.21, 9.552, 11.729], [13.507, 5.443, 4.627], [0.074, 13.992, 12.589], [14.351, 1.79, 3.146], [12.256, 2.847, 4.857], [5.36, 3.883, 8.33], [5.79, 12.632, 9.986], [12.624, 1.246, 10.9], [5.206, 11.881, 12.718], [0.914, 2.657, 8.894], [2.407, 8.976, 4.244], [10.987, 6.65, 3.907], [6.904, 5.109, 4.01], [7.216, 0.418, 3.812], [13.65, 0.228, 6.663], [10.329, 2.59, 2.679], [7.823, 8.064, 3.679]], "Te": [[2.695, 0.34, 1.576], [5.306, 2.313, 4.599], [12.154, 10.84, 9.204], [3.986, 14.314, 7.647], [9.136, 3.215, 12.63], [10.694, 13.896, 3.771], [5.142, 8.653, 8.943], [0.294, 4.993, 2.098], [8.898, 4.313, 5.834], [1.616, 6.748, 10.61], [5.927, 2.933, 0.529], [5.932, 11.164, 5.998], [5.449, 5.5, 12.291], [8.059, 6.19, 9.701], [11.59, 7.56, 10.649], [2.765, 5.322, 5.567], [4.153, 6.778, 2.037], [3.993, 8.862, 13.189], [0.592, 8.184, 14.132], [4.848, 11.316, 2.029], [8.616, 8.782, 6.595], [14.27, 11.94, 2.196], [7.239, 8.047, 0.605], [1.264, 8.711, 7.126], [9.159, 10.681, 3.072], [12.395, 10.476, 5.04], [1.089, 3.386, 13.273], [11.367, 3.536, 9.058], [11.954, 6.841, 7.271], [10.141, 5.245, 1.632], [8.127, 0.645, 7.176]]}}, "structure_relaxed_by_dft": {"cubic_cell_side_angstrom": 14.436, "positions_angstrom": {"Ga": [[11.316, 9.4, 7.049], [10.764, 13.684, 1.171], [5.458, 12.912, 4.091], [4.265, 7.481, 11.009], [7.241, 10.626, 1.151], [11.083, 11.982, 11.636], [3.027, 3.293, 7.313], [2.805, 4.727, 2.932], [1.921, 4.176, 10.942], [13.41, 4.801, 12.986], [5.29, 8.768, 4.678], [3.558, 11.797, 6.936], [9.417, 6.465, 7.536], [13.99, 12.669, 8.333], [9.012, 3.83, 10.024], [4.02, 2.695, 2.326], [0.106, 9.252, 2.483]], "Ge": [[6.577, 0.663, 10.93], [10.877, 9.713, 1.192], [8.619, 14.068, 14.409], [12.385, 7.986, 2.17], [7.302, 2.206, 9.17], [6.755, 0.59, 1.21], [4.3, 3.719, 10.834], [8.676, 0.69, 12.225], [0.148, 5.55, 8.664], [12.847, 6.765, 0.022], [7.613, 11.986, 13.645], [1.004, 13.19, 10.289], [11.876, 2.856, 12.998], [3.016, 10.114, 8.632], [13.289, 13.835, 3.988], [9.015, 10.791, 12.077], [0.153, 11.191, 6.427], [10.468, 14.189, 10.809], [2.038, 11.719, 4.973], [12.157, 11.739, 0.661], [3.296, 6.336, 14.0], [9.446, 8.95, 13.699], [2.548, 0.648, 9.896], [13.132, 11.747, 12.873], [4.849, 13.593, 0.482], [12.945, 5.321, 10.559], [3.092, 13.735, 4.064]], "Sb": [[5.495, 6.388, 6.096], [2.295, 10.983, 11.048], [4.222, 1.337, 12.012], [10.542, 6.702, 13.009], [8.083, 10.979, 9.54], [9.803, 13.202, 8.418], [2.064, 1.044, 5.814], [12.009, 1.565, 0.908], [14.257, 9.596, 11.785], [13.516, 5.255, 4.72], [0.075, 13.979, 12.646], [14.075, 1.769, 2.909], [12.028, 2.726, 4.782], [5.4, 3.916, 8.433], [5.867, 12.718, 10.019], [12.689, 1.213, 11.022], [5.088, 11.949, 12.721], [0.918, 2.706, 8.856], [2.4, 9.176, 4.231], [11.033, 6.58, 3.997], [6.964, 4.993, 4.003], [7.288, 0.385, 3.802], [13.775, 0.305, 6.557], [10.023, 2.665, 2.661], [7.727, 8.076, 3.544]], "Te": [[2.705, 0.375, 1.616], [5.412, 2.316, 4.629], [12.165, 10.912, 9.219], [3.993, 14.33, 7.722], [9.212, 3.227, 12.724], [10.654, 13.746, 3.828], [5.167, 8.667, 8.916], [0.304, 5.094, 2.167], [9.004, 4.385, 5.915], [1.648, 6.808, 10.652], [5.961, 2.957, 0.552], [5.991, 11.185, 6.022], [5.506, 5.524, 12.296], [8.167, 6.293, 9.798], [11.7, 7.636, 10.68], [2.819, 5.4, 5.59], [4.413, 6.611, 2.043], [4.076, 8.856, 13.217], [0.645, 8.355, 14.243], [4.811, 11.314, 1.993], [8.74, 8.836, 6.558], [14.34, 12.008, 2.139], [7.275, 8.051, 0.552], [1.299, 8.738, 6.945], [9.142, 10.575, 3.079], [12.49, 10.508, 5.032], [1.162, 3.425, 13.315], [11.429, 3.586, 9.077], [12.076, 6.889, 7.315], [10.073, 5.267, 1.653], [8.048, 0.654, 7.251]]}}, "run_times": ["melt and quench on a learned NEP in LAMMPS, and an anneal on PET-MAD-S 1.6, 6 runs (100 atoms): 735 to 1,017 s each on 4 vCPUs (AMD EPYC, Intel Xeon).", "r²SCAN+rVV10 relaxation in VASP, 6 runs (100 atoms): 487 to 1,175 s each on 16 vCPUs (AMD EPYC, Intel Xeon).", "r²SCAN response to a field in VASP, with no result, 2 runs: 95 to 123 s each on 16 vCPUs (AMD EPYC).", "r²SCAN+rVV10 elastic constants in VASP, 6 runs (100 atoms): 646 to 3,573 s each on 16 vCPUs (AMD EPYC, Intel Xeon).", "HSE06 levels in VASP, 4 runs (100 atoms): 206 to 276 s each on 16 vCPUs (AMD EPYC).", "r²SCAN optical spectrum in VASP, 4 runs (100 atoms): 412 to 598 s each on 16 vCPUs (AMD EPYC, Intel Xeon).", "r²SCAN response to a field in VASP, 2 runs (100 atoms): 3,277 to 3,364 s each on 16 vCPUs (AMD EPYC, Intel Xeon).", "r²SCAN+rVV10 force constants in VASP (100 atoms): 623 s on 16 vCPUs (AMD EPYC)."]}